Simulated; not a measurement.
{"formula": "BaCaAs2", "space_group": "P-6m2", "property": "shifts of the vibrations at Γ with pressure", "method": {"name": "harmonic modes at Γ, from force constants by displacements in r²SCAN+rVV10, in cells with 1% less and more volume, with the shape and atoms relaxed", "program": "The DFT code, with our own scripts for the modes and their slopes", "known_error": "In our tests on 14 insulators without moments, half of 62 measured slopes, all under 10 cm⁻¹ per GPa, were met within 0.4, and nine in ten within 1.1."}, "notes": ["A Grüneisen parameter is −d ln ν/d ln V, and a slope is that times the frequency over the bulk modulus, both at zero pressure and 0 K.", "In our tests, two codes' Grüneisen parameters differed by up to 0.15 for lines above 170 cm⁻¹, and mostly by up to 0.4 for those from 90 to 150, and none under 90 was compared. For a line near 90 cm⁻¹ that pressure softens fast, they were −5.9 and −4.4.", "Polar modes are taken at their transverse frequencies."], "caution": "The crystal's structure or ground state is in some doubt; see the notes after the results.", "values": {"highest_mode_slope_cm-1_per_GPa": 4.3, "highest_mode_gruneisen_parameter": 0.83, "least_gruneisen_parameter_of_modes_from_50_cm-1": 0.83, "modes": [{"frequency_cm-1": 101, "symmetry": "E″", "allowed_in": "Raman", "gruneisen_parameter": 1.6, "slope_cm-1_per_GPa": 3.7, "kinetic_energy_and_motion": "As 100%; turns As₂ groups"}, {"frequency_cm-1": 103, "symmetry": "E′", "allowed_in": "Raman and infrared", "gruneisen_parameter": 2.0, "slope_cm-1_per_GPa": 4.7, "kinetic_energy_and_motion": "Ba 58%, As 32%"}, {"frequency_cm-1": 113, "symmetry": "A2″", "allowed_in": "infrared", "gruneisen_parameter": 1.9, "slope_cm-1_per_GPa": 4.9, "kinetic_energy_and_motion": "Ba 51%, As 49%"}, {"frequency_cm-1": 188, "symmetry": "A2″", "allowed_in": "infrared", "gruneisen_parameter": 0.88, "slope_cm-1_per_GPa": 3.7, "kinetic_energy_and_motion": "Ca 88%"}, {"frequency_cm-1": 205, "symmetry": "E′", "allowed_in": "Raman and infrared", "gruneisen_parameter": 1.58, "slope_cm-1_per_GPa": 7.4, "kinetic_energy_and_motion": "Ca 78%, As 22%"}, {"frequency_cm-1": 231, "symmetry": "A1′", "allowed_in": "Raman", "gruneisen_parameter": 0.83, "slope_cm-1_per_GPa": 4.3, "kinetic_energy_and_motion": "As 100%; stretches As–As"}], "bulk_modulus_GPa": 44, "percent_change_of_axes_for_1_percent_of_volume": {"a": 0.32, "c": 0.35}}, "structure": {"cell": {"a": 4.751, "c": 6.362}, "sites": [["Ba", "1a", 0, 0, 0], ["Ca", "1d", "1/3", "2/3", 0.5], ["As", "2i", "2/3", "1/3", 0.3019]], "relaxed_in": "r²SCAN+rVV10", "starting_structure": "a calculated one from the Open Quantum Materials Database"}, "ground_state": {"method": "r²SCAN+rVV10", "program": "dft", "energy_above_hull_meV_per_atom": 2, "magnetic_order": "none"}, "notes_on_the_results": {"notes": ["A separate calculation of its harmonic spectrum, by frozen waves, found no imaginary mode at its own wavevectors.", "The remaining notes are on the crystal's structure and ground state.", "In r²SCAN+rVV10, a gap as narrow as this crystal's is often half the real one, or less."]}, "run_times": {"this_property": ["r²SCAN+rVV10 relaxation in a fixed cell, 5 runs (4 atoms, 384 k-points): from 11 s (1 step) to 19 s (3 steps) on 4 vCPUs (AMD EPYC), summing to 72 s.", "r²SCAN+rVV10 finite-difference Γ-point phonons with their ground state, 3 runs (4 atoms, 384 k-points): 21 to 30 s each on 16 vCPUs, summing to 78 s.", "Together these used 26 vCPU-minutes."]}}